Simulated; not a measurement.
{"formula": "C17H11NO4", "space_group": "P-1", "property": "relaxed structure and formation energy", "method": {"name": "r²SCAN+rVV10", "program": "dft", "known_error": "On molecular and organic crystals with hydrogen in our tests, none with a Hubbard U, it put 14 formation energies 0.1 eV per atom below their measured enthalpies, and made volumes 5% too small, on average. Its competing phases and elements may have used any of our builds. Put on one zero, their energies agreed within 0.13 meV per atom in nine of ten, but about one magnetic run in fifty ended in another state."}, "notes": ["The hull is built from a list of measured and predicted phases of these elements, in the same method. Most of those were relaxed by a learned potential and then loosely by DFT, which in a few left the potential's cell as it was.", "The formation energy leaves out zero-point energy, which matters with so much hydrogen.", "The cohesive energy is relative to free atoms, and not to free molecules.", "An organic compound can lie far above the hull and still keep, since its bonds change only over high barriers.", "The groups are judged by their atoms' distances, and leave out bonds to metals.", "A label such as C1 counts that element's sites, in the structure's order.", "The formation energy is relative to graphite, H₂ molecules, O₂ molecules and N₂ molecules.", "Our list of phases has no other structure of this formula, so none was compared.", "In a crystal of molecules, the gap in r²SCAN+rVV10 was typically 35 to 45% narrower than by G₀W₀ in our tests."], "structure": {"cell": {"a": 6.819, "b": 8.424, "c": 11.877, "alpha": 96.03, "beta": 105.81, "gamma": 108.39}, "sites": [["C", "2i", 0.0373, 0.1965, 0.4608], ["C", "2i", 0.029, 0.7371, 0.4422], ["C", "2i", 0.0828, 0.557, 0.2544], ["C", "2i", 0.1008, 0.5157, 0.7124], ["C", "2i", 0.1267, 0.4227, 0.6174], ["C", "2i", 0.176, 0.1628, 0.8731], ["C", "2i", 0.1765, 0.0027, 0.8939], ["C", "2i", 0.212, 0.8109, 0.4094], ["C", "2i", 0.239, 0.719, 0.314], ["C", "2i", 0.2557, 0.3044, 0.967], ["C", "2i", 0.2602, 0.9906, 0.011], ["C", "2i", 0.283, 0.8417, 0.062], ["C", "2i", 0.3012, 0.4607, 0.5602], ["C", "2i", 0.341, 0.1321, 0.105], ["C", "2i", 0.3401, 0.2904, 0.0851], ["C", "2i", 0.4176, 0.077, 0.2182], ["C", "2i", 0.4283, 0.7973, 0.2701], ["H", "2i", 0.1018, 0.488, 0.178], ["H", "2i", 0.1116, 0.1753, 0.7818], ["H", "2i", 0.1127, 0.8938, 0.8198], ["H", "2i", 0.2194, 0.6404, 0.7605], ["H", "2i", 0.2511, 0.4268, 0.949], ["H", "2i", 0.3168, 0.5725, 0.5197], ["H", "2i", 0.3276, 0.9377, 0.4553], ["H", "2i", 0.4035, 0.4001, 0.1586], ["H", "2i", 0.4631, 0.4787, 0.6206], ["H", "2i", 0.4665, 0.6984, 0.223], ["H", "2i", 0.4252, 0.1211, 0.6569], ["O", "2i", 0.0547, 0.933, 0.6158], ["O", "2i", 0.234, 0.3114, 0.4667], ["O", "2i", 0.2342, 0.6951, 0.0114], ["O", "2i", 0.5005, 0.1605, 0.3198], ["N", "2i", 0.3777, 0.9028, 0.1854]], "relaxed_in": "r²SCAN+rVV10", "before_relaxation": {"source": "a measured one from the Crystallography Open Database", "space_group": "P-1", "cell": {"a": 6.991, "b": 8.486, "c": 11.873, "alpha": 96.18, "beta": 104.65, "gamma": 109.33}, "sites": [["C", "2i", 0.031, 0.1966, 0.4599], ["C", "2i", 0.0306, 0.7366, 0.4415], ["C", "2i", 0.0775, 0.5599, 0.2517], ["C", "2i", 0.1011, 0.5117, 0.7137], ["C", "2i", 0.1229, 0.4199, 0.6174], ["C", "2i", 0.1789, 0.1629, 0.8766], ["C", "2i", 0.1795, 0.0046, 0.8956], ["C", "2i", 0.2095, 0.8098, 0.4075], ["C", "2i", 0.2327, 0.7196, 0.3109], ["C", "2i", 0.2558, 0.3025, 0.9703], ["C", "2i", 0.2599, 0.9917, 0.0107], ["C", "2i", 0.2806, 0.843, 0.0601], ["C", "2i", 0.2936, 0.4579, 0.5584], ["C", "2i", 0.3381, 0.1309, 0.1044], ["C", "2i", 0.3375, 0.2879, 0.0863], ["C", "2i", 0.4124, 0.0755, 0.2159], ["C", "2i", 0.4185, 0.7972, 0.2656], ["H", "2i", 0.0951, 0.4987, 0.1857], ["H", "2i", 0.1247, 0.176, 0.7977], ["H", "2i", 0.1262, 0.9089, 0.8314], ["H", "2i", 0.2057, 0.6207, 0.7548], ["H", "2i", 0.2526, 0.4093, 0.9549], ["H", "2i", 0.3078, 0.5626, 0.5261], ["H", "2i", 0.3135, 0.9187, 0.4491], ["H", "2i", 0.3912, 0.3831, 0.1509], ["H", "2i", 0.4324, 0.4733, 0.6151], ["H", "2i", 0.4509, 0.705, 0.2257], ["H", "2i", 0.4543, 0.1325, 0.6664], ["O", "2i", 0.0605, 0.9312, 0.6156], ["O", "2i", 0.2232, 0.3105, 0.4638], ["O", "2i", 0.2326, 0.6985, 0.0091], ["O", "2i", 0.4934, 0.1579, 0.3162], ["N", "2i", 0.3718, 0.9031, 0.1822]]}}, "values": {"formation_energy_eV_per_atom": -0.224, "energy_above_hull_meV_per_atom": 210, "cohesive_energy_eV_per_atom": 5.46, "band_gap_eV": 3.16, "gap_is_direct": false, "least_direct_gap_eV": 3.17, "density_g_per_cm3": 1.6, "volume_Å3_per_atom": 9.23, "magnetic_order": "none", "covalent_groups_of_non_metals_per_formula_unit": {"C17H11NO4": 1}, "dimensions_of_bonding": 0, "is_polar": false, "nearest_neighbours_Å": {"C–H": 1.08, "C–O": 1.21, "C–C": 1.38, "C–N": 1.4}, "neighbours": {"C1": "2 O at 1.21 and 1.36 Å and 1 C at 1.47 Å", "C2, C5, C9, C11 and C14": "3 C at 1.38 to 1.51 Å", "C3, C4, C6, C7, C8, C10 and C15": "1 H at 1.08 to 1.09 Å and 2 C at 1.38 to 1.40 Å (C–C–C 117 to 122°)", "C12 and C16": "1 O at 1.21 Å, 1 N at 1.40 Å and 1 C at 1.48 Å", "C13": "2 H at 1.09 Å (107° apart), 1 O at 1.45 Å and 1 C at 1.49 Å (O–C–C 105°)", "C17": "2 H at 1.09 Å (109° apart), 1 N at 1.45 Å and 1 C at 1.51 Å (N–C–C 111°)", "H1, H2, H3, H4, H5, H6, H7, H8, H9, H10 and H11": "1 C at 1.08 to 1.09 Å", "O1, O3 and O4": "1 C at 1.21 Å", "O2": "2 C at 1.36 and 1.45 Å (111° apart)", "N": "3 C (2 at 1.40 and 1 at 1.45 Å)"}, "lowest_mixture_of_other_formulas": [{"formula": "C", "share_of_atoms": 0.515}, {"formula": "H2O", "space_group": "R-3", "share_of_atoms": 0.273, "formation_energy_eV_per_atom": -1.067, "structure_is_from": "the Materials Project"}, {"formula": "NH3·H2O", "space_group": "Pbca", "share_of_atoms": 0.212, "formation_energy_eV_per_atom": -0.675}], "energy_above_that_mixture_meV_per_atom": 210}, "measured": ["Measured at 153 K: a = 6.991 Å, b = 8.486 Å, c = 11.873 Å, α = 96.18°, β = 104.65° and γ = 109.33° (Zeitschrift für Kristallographie - New Crystal Structures 223, 29, 2008; COD 8102213). The relaxed volume is 3.1% smaller. In the measured cell, the relaxed fractional coordinates put every atom but H within 0.08 Å of its measured place, and every H within 0.20 Å. A measured place of H is often rough, above all where it was found with X-rays, which hardly see H and put it too near the atom that it is bonded to."], "notes_on_the_results": {"notes": ["DFT reaches this structure both by itself and after a learned potential has taken the relaxation's first steps. No distortion of lower symmetry was looked for, except any that an order of spins or orbitals brings, so the crystal may be unstable against one.", "The strongest bonds, judged by their lengths, form separate C₁₇H₁₁O₄N groups, and the shortest contact between those is H–H at 2.15 Å. Between atoms other than H it is C–O at 3.04 Å.", "No moments survive from a start with parallel spins.", "The band gap is indirect, from the zone-boundary point k = (0, 0, 0.5) to the zone-boundary point k = (0, 0.5, 0). The least direct gap lies at the zone-boundary point k = (0, 0, 0.5). Here k is in the reciprocal axes of the conventional cell."]}, "run_times": {"relaxation_and_ground_state": ["The learned potential PET-MAD, first guess at the structure, which DFT may not use (66 atoms): 56 s on 4 vCPUs (AMD EPYC).", "r²SCAN+rVV10 single point, 2 runs (66 atoms, 18 k-points, spin-polarised): 17 to 19 s each on 16 vCPUs.", "r²SCAN+rVV10 relaxation, 5 runs (66 atoms): from 14 s (12 k-points, 6 steps) to 87 s (18 k-points, 13 steps) on 16 vCPUs, summing to 3.1 min.", "r²SCAN+rVV10 single point with band energies, 3 runs (66 atoms, 18 k-points): from 13 s (bands at 54 k-points) to 87 s (bands at 96 k-points) on 16 vCPUs, summing to 2.0 min.", "Together these used 94 vCPU-minutes."]}}